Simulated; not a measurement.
{"formula": "BaLu2Te4", "space_group": "Pnma", "property": "orbital make-up of the electronic states", "method": {"name": "r²SCAN+rVV10, with Löwdin's projections of the states", "program": "our DFT code", "known_error": "In our tests on 61 crystals, our DFT code and VASP agreed within 0.05 eV on a centre and 1 point on a share nine times in ten, but another choice of orbitals often changes a share by 10 to 60% of itself, and typically moves a centre by 0.1 eV, or by 0.3 for an early metal's d and 0.7 for a metal's p."}, "notes": ["Our DFT code projects the states on free atoms' orbitals, made orthogonal by Löwdin's method, and our own script averages over energy, so counts and shares are approximate.", "A shell's centre is the mean energy of the middle 80% of its filled states, over all its element's atoms, and its marks are the means around their 10% and 90% points. Its count includes its share of the bonds, so a formally empty shell has one too.", "Energies are from the valence-band top, and states are counted down to −12 eV, or −17 for Ba 5p, Lu 5d, Te 5s and Te 5p. A shell may have gaps between its marks, so its centre is a mean and needn't be a level. Weight in a distant band can pull a mark far out, and the centre too.", "The shares of the highest filled and the lowest empty state are means over any states that are degenerate with them. Those within 0.3 eV can differ, since a flatter band nearby can outweigh that state.", "The rest of the states lies in shells that aren't named, such as most elements' outer s, or in no orbital, as between the atoms. Most metals' empty p shells aren't projected on, so their neighbours' counts and shares take in part of that weight.", "The empty d shell of Ba is projected on for the shares, and not for the counts.", "The d shells of Ba and Lu are wide enough to take in part of the neighbours' states, so their weight in the filled states can be too high.", "r²SCAN puts Lu's filled 4f levels too high, so their centre is too shallow.", "These states are calculated without spin–orbit coupling, which would split Ba 5p, Lu 4f and Te 5p.", "The remaining notes are on the crystal's structure and ground state.", "Without spin–orbit coupling, a narrow gap in r²SCAN+rVV10 of a compound of Sb, Te, Hg or Tl can be too wide as well as too narrow.", "With spin–orbit coupling a gap in r²SCAN+rVV10 is usually too narrow, so it needn't be nearer the real one than the gap without."], "caution": "The crystal's structure or ground state is in some doubt; see the notes after the results.", "structure": {"cell": {"a": 13.57, "b": 4.386, "c": 15.948}, "sites": [["Ba", "4c", 0.238, 0.25, 0.1704], ["Lu", "4c", 0.0572, 0.25, 0.3902], ["Lu", "4c", 0.0815, 0.25, 0.9037], ["Te", "4c", 0.0907, 0.25, 0.575], ["Te", "4c", 0.2962, 0.25, 0.8438], ["Te", "4c", 0.3748, 0.25, 0.5284], ["Te", "4c", 0.4718, 0.25, 0.2843]], "relaxed_in": "r²SCAN+rVV10", "starting_structure": "a measured one from the Crystallography Open Database"}, "values": {"filled_shells": {"Ba 5p": {"electrons_per_atom": 6.0, "centre_eV": -13.39, "lower_mark_eV": -13.6, "upper_mark_eV": -12.8}, "Lu 5d": {"electrons_per_atom": 1.9, "centre_eV": null, "lower_mark_eV": null, "upper_mark_eV": -1.2}, "Lu 4f": {"electrons_per_atom": 14.0, "centre_eV": -5.17, "lower_mark_eV": -5.3, "upper_mark_eV": -5.1}, "Te 5s": {"electrons_per_atom": 1.7, "centre_eV": -10.56, "lower_mark_eV": -11.1, "upper_mark_eV": -9.8}, "Te 5p": {"electrons_per_atom": 4.8, "centre_eV": -2.15, "lower_mark_eV": -3.7, "upper_mark_eV": -0.9}}, "shares_within_0.3_eV_of_the_valence_band_top_percent": {"Te 5p": 91, "Lu 5d": 5, "Ba 5d": 1, "Lu 4f": 1, "the rest": 2}, "shares_within_0.3_eV_of_the_conduction_band_bottom_percent": {"Lu 5d": 55, "Ba 5d": 31, "Te 5p": 4, "the rest": 10}, "shares_of_the_highest_filled_state_percent": {"Te 5p": 94, "Lu 5d": 3, "Lu 4f": 1, "Ba 5d": 1, "the rest": 2}, "shares_of_the_lowest_empty_state_percent": {"Lu 5d": 56, "Ba 5d": 32, "Te 5p": 1, "the rest": 11}}, "ground_state": {"method": "r²SCAN+rVV10", "program": "our DFT code", "energy_above_hull_meV_per_atom": 0, "magnetic_order": "none"}, "notes_on_the_results": {"notes": ["Part of Lu 5d lies far down, among the s bands, which pull its lower mark down to −10.5 eV, and can pull its centre too, which comes out at −3.21 eV, so neither is given as a value.", "The highest energy at which Ba 5p holds most of the states is −13.18 eV, and the next band begins 1.60 eV above that.", "The remaining notes are on the crystal's structure and ground state.", "The ground state's band edges weren't searched for again with spin–orbit coupling, so its gap with that may be too wide."]}, "run_times": {"this_property": ["Our DFT code, r²SCAN+rVV10 single point with density of states, 2 runs (28 atoms, 63 k-points, 208-point k-mesh for the density of states): 3.3 to 4.7 min each on 16 vCPUs (AMD EPYC).", "Of these, the runs added for the analysis of the shells (methods run: r²SCAN+rVV10) used 53 vCPU-minutes.", "Of these, the runs added for the analysis of the band edges (methods run: r²SCAN+rVV10) used 75 vCPU-minutes.", "A calculation may also rest on runs that weren't added for it."]}}